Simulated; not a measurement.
{"subject": "Segregation of Ti to the coincidence interface of Cu(111) with N-terminated TiN(111)", "series": ["Guests at the coincidence interface of Cu(111) with N-terminated TiN(111), in which the guest changes", "Ti at the interfaces of Cu (fcc), in which the other material or the faces that meet changes"], "method": "Plane-wave PAW r²SCAN in our DFT code, at a cutoff of 510 eV, with no spin–orbit coupling, zero-point energy or entropy. The periodic cell has 147 sites and one guest for every 0.66 nm² of the interface, 8.8 Å from its images. Its size is fixed, and its second interface, whose atoms are held, is 14.0 Å away across the Cu. The learned potential PET-MAD proposed forms at the interface from 19 starts. r²SCAN relaxed 3 of those forms, mostly the likeliest to be lowest. The perfect crystal, in a cell of 108 sites, was searched likewise. The starts had the guest both on sites and in holes, and an atom that it replaces goes to the perfect crystal. A guest beside a vacancy wasn't tried, and a large one may lie lower there. Nor was it tried on the sites of the TiN or inside that, where it may lie lower. Relaxations ran to 0.015 eV/Å, looser than the program's default, on 6 k-points with a Gaussian smearing of 0.25 eV. Each energy is a single point on 36 k-points, at a smearing of 0.15 eV, with a search for lower electronic states, extrapolated to no smearing. In those the program solves a few k-points and interpolates to the rest, which isn't its default, and the search's trials take a coarser mesh. The other cells' meshes are about as dense. The other methods are such single points on r²SCAN's lowest structures, scaled to their own volume of Cu: PBEsol (480 eV, lengths × 0.9964) and RPBE (480 eV, lengths × 1.0269). Neighbours are an element's atoms up to 1.25 times as far as its nearest. A segregation energy is a form's energy less that of the guest's lowest form in the perfect crystal, so a negative one means that the interface binds it. Whether the guest would dissolve or precipitate isn't tested.", "known_errors": "In our tests on 6 cases at interfaces, twice the area moved the lowest segregation energy by 0.04 eV on average (8% of the mean size, and at most 0.11 eV), and the change in the work of separation by 0.07 eV on average (8% of the mean size, and at most 0.18 eV). Harder searches on other potentials found a form over 0.05 eV lower, in the bulk or at the interface, in none of 20 random cases, and on the faces in 4 of 20. None of those tests had a compound wire or SiO2. ", "lab_check": "Too few measurements could be compared to pass or fail our segregation energies at interfaces. Against the only one, a loosely measured enthalpy at Al's interface with Al₂O₃, r²SCAN bound the guest too weakly, by 57% of the measured size.", "clean_interface": {"method": "r²SCAN", "surface_cells_of_wire_and_partner": [4, 3], "angle_between_their_shortest_lattice_vectors_deg": 30.0, "wire_strain_percent": 0, "partner_principal_strains_percent": [-2.4, -2.4], "wire_thickness_A": 14.0, "partner_thickness_A": 8.9, "wire_atoms_in_a_full_layer": 12, "wire_atoms_added_at_the_interface": 0, "wires_outer_layers": [{"atoms": 12, "spacing_from_the_partners_first_layer_A": 1.69}], "pairs_across_the_interface": {"Cu-N": {"shortest_A": 1.9, "within_2.44_A": {"pairs_per_nm2": 31.6, "mean_A": 2.13}}, "Cu-Ti": {"shortest_A": 2.81, "within_3.5_A": {"pairs_per_nm2": 27.1, "mean_A": 3.06}}}, "work_of_separation_J_m2": 2.07, "work_of_parting_one_layer_within_the_wire_J_m2": 3.47, "found_by": "learned potentials' searches over translations and the number of the wire's atoms, with the lowest forms relaxed in r²SCAN. The orientation and termination were chosen, and the interface was kept sharp."}, "doubts": ["Some of these results are doubtful; see the notes after them."], "in_the_perfect_crystal": [{"form": "in place of Cu", "r²SCAN": {"site_without_the_guest": {"neighbours": "12 Cu at a mean 2.53 Å", "Voronoi_volume_A3": 11.4}, "guest_to_neighbours_A": {"Cu": [2.57, 2.57, 2.57, 2.57, 2.57, 2.57, 2.57, 2.57, 2.57, 2.57, 2.57, 2.57]}, "guest_Voronoi_volume_A3": 12.0, "largest_move_of_the_host_A": 0.04, "guest_Bader_charge_e": 1.39}}], "at_the_interface": [{"form": "in place of Cu, 0.3 Å from the plane", "such_places_per_nm2": 13.55, "r²SCAN": {"site_without_the_guest": {"neighbours": "2 N at a mean 2.17 Å, 9 Cu at a mean 2.53 Å and 3 Ti at a mean 3.28 Å", "Voronoi_volume_A3": 10.9}, "guest_off_that_site_A": 0.85, "guest_to_neighbours_A": {"N": [1.93, 1.94, 2.04], "Cu": [2.54, 2.65, 2.65, 2.65, 2.68, 2.83, 2.89, 2.97, 3.08]}, "guest_Voronoi_volume_A3": 10.7, "largest_move_of_the_host_A": 0.62, "guest_Bader_charge_e": 1.73}}, {"form": "in place of Cu, 1.0 Å from the plane (the tightest site)", "such_places_per_nm2": 4.52, "r²SCAN": {"site_without_the_guest": {"neighbours": "1 N at a mean 1.90 Å and 9 Cu at a mean 2.50 Å", "Voronoi_volume_A3": 10.6}, "guest_to_neighbours_A": {"N": [1.83]}, "guest_Voronoi_volume_A3": 11.1, "largest_move_of_the_host_A": 0.05, "guest_Bader_charge_e": 1.51, "segregation_energy_eV": -0.11}}, {"form": "in place of Cu, 2.9 Å from the plane (the roomiest site)", "such_places_per_nm2": 4.52, "r²SCAN": {"site_without_the_guest": {"neighbours": "12 Cu at a mean 2.53 Å", "Voronoi_volume_A3": 11.5}, "guest_to_neighbours_A": {"Cu": [2.56, 2.56, 2.56, 2.57, 2.57, 2.57, 2.57, 2.57, 2.57, 2.59, 2.59, 2.59]}, "guest_Voronoi_volume_A3": 12.0, "largest_move_of_the_host_A": 0.05, "guest_Bader_charge_e": 1.41, "segregation_energy_eV": -0.02}}], "lowest_form": {"second_code": "On the same structures and the relaxations' k-points, VASP's r²SCAN differs from our DFT code's by -0.004 eV, or 0.2% of the value."}, "cohesion": {"method": "The cell is parted between its two materials by 13 Å of vacuum, with a dipole correction, and relaxed. The change in the work of separation is the guest's energy on the faces less that in its lowest form at the interface (Rice and Wang's measure), so a positive one strengthens it and a negative one embrittles it. This is ideal brittle parting, with no plasticity, and it matters only as far as the guest gathers there. r²SCAN relaxed 3 of the potential's forms on the faces. The two materials stay joined at the cell's second interface.", "lab_check": "This sort missed its lab check, of the sign of a guest's effect on adhesion. With the guest in the lowest form that counted on either face, r²SCAN (in some cases r²SCAN+rVV10) had the right sign in 12 of 13 cases where it lowers a measured adhesion, and in 6 of 11 where it raises one (3 of 11 before we found values on oxides' faces unsound, and stopped counting them). With the guest kept on the wire's face those were 9 of 13 and 9 of 11. Most of the measurements are loose, and a bare face can be far more reactive than a real one.", "with_the_guest_on_the_face_of_the_wire": {"form": "in place of Cu, 1.9 Å beneath the outermost plane of the face of Cu", "r²SCAN": {"site_without_the_guest": {"neighbours": "12 Cu at a mean 2.52 Å", "Voronoi_volume_A3": 11.3}, "guest_to_neighbours_A": {"Cu": [2.53, 2.53, 2.53, 2.56, 2.56, 2.56, 2.56, 2.56, 2.56, 2.64, 2.64, 2.64]}, "guest_Voronoi_volume_A3": 12.0, "largest_move_of_the_host_A": 0.14, "guest_Bader_charge_e": 1.4, "change_in_work_function_eV": -0.03, "segregation_energy_eV": -0.02}, "change_in_work_of_separation_eV_per_guest": {"r²SCAN": 2.62, "PBEsol": 2.73, "RPBE": 2.71}, "at_this_coverage": {"r²SCAN": {"J_m2": 0.63, "percent_of_the_clean_work": 30.5}}, "agreement": "The methods agree on the sign. In r²SCAN, PBEsol and RPBE it raises the work of this parting, which isn't the easiest. They span 0.11 eV, or 4% of the largest."}, "with_the_guest_on_the_face_of_the_other_material": {"form": "added, 1.1 Å beyond the outermost plane of the face of TiN", "r²SCAN": {"guest_to_neighbours_A": {"N": [1.84, 1.84, 1.84]}, "largest_move_of_the_host_A": 0.27, "guest_Bader_charge_e": 1.87, "change_in_work_function_eV": -3.35, "segregation_energy_eV": -4.16}, "change_in_work_of_separation_eV_per_guest": {"r²SCAN": -1.52, "RPBE": -0.77}, "at_this_coverage": {"r²SCAN": {"J_m2": -0.37, "percent_of_the_clean_work": -17.7}}}}, "structure": {"about": "The lowest form at the interface, relaxed in r²SCAN, in Å, from the guest outwards. The interface is normal to z.", "cell": [[7.585, 4.379, 0.0], [-7.585, 4.379, 0.0], [0.0, 0.0, 22.909]], "atoms": "Ti 0.00 0.00 0.00; N 0.71 -1.41 1.12; N 0.71 1.43 1.11; N -1.72 0.01 1.10; Cu -2.43 -0.01 -0.72; Cu -1.19 2.28 -0.65; Cu 1.39 2.17 -0.63; Cu 1.39 -2.18 -0.61; Cu -1.21 -2.30 -0.66; Ti 1.60 0.02 2.33; Cu 2.75 -0.01 -0.66; Cu -1.02 0.74 -2.60; Ti -0.99 -1.48 2.27; Ti -1.00 1.51 2.26; Cu 0.20 -1.45 -2.59; Cu 1.49 0.71 -2.60; N 3.21 0.01 1.21; N -0.15 0.02 3.52; N -1.83 -2.90 1.14; N -1.82 2.92 1.14; Cu -2.31 -1.46 -2.68; Cu 0.22 2.91 -2.66; Ti 1.54 -2.90 2.21; Ti 1.54 2.93 2.21; Cu 2.73 -1.45 -2.66; Ti -3.48 0.01 2.16; Cu -3.70 2.15 -0.63; Cu -3.69 -2.18 -0.60; N 2.38 -1.46 3.52; N 2.38 1.49 3.52; Cu -3.58 0.74 -2.67; N -0.15 -2.91 3.51; N -0.15 2.94 3.51; Cu -2.34 2.94 -2.64; N -2.68 -1.44 3.50; N -2.68 1.47 3.49; Cu -1.02 -3.68 -2.66; N -4.35 -1.45 1.13; N -4.35 1.47 1.12; Ti 4.07 -1.45 2.15; Cu -0.95 -0.72 -4.68; Ti 4.07 1.48 2.16; Cu 4.06 0.74 -2.61; Cu -4.90 -0.02 -0.40; Cu 0.32 1.46 -4.69; Cu 1.56 -0.72 -4.69; Ti 0.68 -1.44 4.76; Ti 0.68 1.47 4.76; Ti -1.83 0.02 4.74; Cu 5.22 -0.02 -0.43; Cu -2.21 1.47 -4.69; Cu 0.32 -2.91 -4.68; Cu 2.84 1.47 -4.67; Cu -4.84 -1.44 -2.61; Ti 3.21 0.02 4.74; Ti -1.84 -2.90 4.73; Ti -1.84 2.93 4.72; Cu -3.49 -0.72 -4.71; Cu -2.21 -2.92 -4.70; Cu -0.96 3.65 -4.70; N 4.91 0.01 3.51; N 1.52 0.02 5.97; N -1.02 -1.45 5.97; N -1.02 1.48 5.97; N -5.19 0.01 3.48; Cu 4.10 -0.72 -4.70; Ti -4.37 -1.45 4.71; Ti -4.36 1.48 4.71; Cu -6.07 0.73 -2.61; Cu 0.39 0.01 -6.75; N 1.52 -2.91 5.95; N 1.52 2.94 5.95; Cu -4.75 1.47 -4.71; N -3.55 0.02 5.95; Ti 6.60 0.02 2.14; N -6.88 0.01 1.19; Cu -2.13 0.01 -6.75; Cu -0.87 -2.18 -6.74; Cu -0.87 2.19 -6.74; Cu 1.66 2.20 -6.74; Cu 1.66 -2.18 -6.75; Ti -0.19 0.02 7.28; N 4.05 -1.45 5.96; Cu 2.92 0.01 -6.75; N 4.05 1.48 5.96; Cu -7.37 0.00 -0.66; Cu -6.01 -0.72 -4.69; Ti 2.33 -1.45 7.28; Ti 2.33 1.48 7.28; Ti -0.19 -2.90 7.28; Ti -0.20 2.93 7.28; Cu -3.40 -2.18 -6.75; Cu -3.40 2.20 -6.75; Ti -2.72 -1.45 7.28; Ti -2.72 1.48 7.28; Cu -4.66 0.01 -6.75; Ti -6.92 0.02 4.72; N -1.88 0.02 8.22; N 0.65 1.48 8.36; N 0.65 -1.44 8.37; Cu 5.45 0.01 -6.75; Ti 4.87 0.02 7.28; N 3.18 0.02 8.22; Cu -0.78 0.74 -8.80; N 6.57 0.02 5.96; Cu 0.48 -1.45 -8.79; Ti -5.24 0.02 7.28; Cu 1.74 0.75 -8.81; N -1.88 -2.90 8.36; N -1.88 2.94 8.37; Cu -2.05 -1.45 -8.80; Cu 0.48 2.93 -8.80; Cu 3.00 -1.45 -8.81; Cu -3.32 0.74 -8.81; Cu -2.05 2.93 -8.79; Cu -0.79 -3.63 -8.81; N -4.41 1.48 8.36; N -4.41 -1.44 8.37; Cu 4.27 0.74 -8.80; Cu -7.19 0.01 -6.75; Cu 0.63 0.02 9.97; Cu -4.58 -1.45 -8.79; Cu -0.60 -2.19 9.97; Cu -0.60 2.23 9.97; Cu -1.88 0.02 10.12; Cu 1.93 -2.15 9.97; Cu 1.93 2.19 9.97; Cu -5.84 0.75 -8.80; Cu 3.18 0.02 10.12; Cu -3.13 -2.15 9.97; Cu -3.13 2.19 9.97; N -6.93 0.02 8.22; Cu -0.70 -0.73 -10.84; Cu -4.43 0.02 9.97; Cu 0.56 1.47 -10.89; Cu 1.82 -0.71 -10.86; Cu -1.96 1.49 -10.85; Cu 0.57 -2.89 -10.85; Cu -3.24 -0.72 -10.86; Cu 3.10 1.49 -10.85; Cu -1.97 -2.90 -10.90; Cu 5.68 0.02 9.97; Cu -0.71 3.67 -10.86; Cu 4.36 -0.73 -10.84; Cu -4.49 1.47 -10.89; Cu -6.93 0.02 10.12; Cu -5.75 -0.73 -10.84"}, "notes_on_the_results": {"doubts": ["In its lowest form at the interface the two sides have sheared by 0.5 Å, which one atom couldn't do to a wide interface, so its energy depends on the cell's coverage."]}, "run_times": ["relaxations with the learned potential PET-MAD, which propose the guest's sites, 3 runs (108 to 147 atoms): 96 to 485 s each on 16 vCPUs (AMD EPYC).", "r²SCAN relaxation in our DFT code, 5 runs (108 to 147 atoms): 95 to 825 s each on 8 vCPUs (AMD EPYC).", "r²SCAN relaxation in our DFT code, in which at least one calculation stopped for want of memory: 324 s on 8 vCPUs (AMD EPYC).", "r²SCAN relaxation in our DFT code, 3 runs (108 to 148 atoms): 14 to 36 s each on one H200.", "r²SCAN single point, with a search for lower electronic states, in our DFT code, 6 runs (108 to 148 atoms): 35 to 57 s each on one H200.", "r²SCAN single point, with a search for lower electronic states, in our DFT code (108 atoms): 718 s on 16 vCPUs (AMD EPYC).", "PBEsol stresses of the perfect crystal, for its lattice, in our DFT code (1 atoms): 4 s on 16 vCPUs (AMD EPYC).", "PBEsol single point, with a search for lower electronic states, in our DFT code, 5 runs (108 to 148 atoms): 439 to 1,607 s each on 16 vCPUs (AMD EPYC, Intel Xeon).", "PBEsol single point, with a search for lower electronic states, in our DFT code, 2 runs (108 to 147 atoms): 22 to 31 s each on one H200.", "RPBE stresses of the perfect crystal, for its lattice, in our DFT code (1 atoms): 5 s on 16 vCPUs (AMD EPYC).", "RPBE single point, with a search for lower electronic states, in our DFT code, 5 runs (108 to 148 atoms): 525 to 1,047 s each on 16 vCPUs (AMD EPYC, Intel Xeon, Intel Xeon 6975P-C).", "RPBE single point, with a search for lower electronic states, in our DFT code (108 atoms): 30 s on one H100.", "r²SCAN relaxation in our DFT code, 4 runs (147 atoms): 545 to 869 s each on 16 vCPUs (AMD EPYC, Intel Xeon).", "r²SCAN single point, with a search for lower electronic states, in our DFT code, 2 runs (147 atoms): 46 to 67 s each on one H100.", "RPBE single point, with a search for lower electronic states, in our DFT code, 2 runs (147 atoms): 29 to 37 s each on one H200.", "r²SCAN relaxation in our DFT code (147 atoms): 27 s on one H100.", "r²SCAN relaxation in our DFT code, in which at least one calculation stopped for want of memory: 2,074 s on 16 vCPUs (Intel Xeon).", "r²SCAN relaxation in our DFT code (147 atoms): 1,502 s on 32 vCPUs (Intel Xeon).", "r²SCAN single point, with a search for lower electronic states, in our DFT code (147 atoms): 916 s on 32 vCPUs (Intel Xeon).", "PBEsol single point, with a search for lower electronic states, in our DFT code (147 atoms): 39 s on one H100."]}